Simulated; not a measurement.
{"formula": "Cu3SbSe3", "space_group": "Pnma", "property": "point defect", "of": {"defect": "Co on Cu's site", "site": ["Cu", "4c", 0.209, 0.25, 0.0532]}, "method": {"name": "DD-RSH-CAM supercell at one k-point, with the atoms held where r²SCAN left them after a search in PBEsol, and corrected for its size", "program": "VASP 6.6.1, with our DFT code for the band gap and the permittivities, and pydefect 0.10.1 for the correction", "known_error": "Only four levels of V to Ni in semiconductors were checked, which were 0.5 eV from measured ones on average and up to 1.2."}, "notes": ["Where Co has a partly filled d or f shell, its levels are less sure, since its structures and spins come from semilocal functionals, and a hybrid too can misplace such a shell.", "Only the nearest neighbours are listed, so longer bonds may be left out.", "The remaining notes are on the crystal's structure and ground state.", "r²SCAN puts Cu's and Ag's filled d levels too high, so such a compound's gap is typically 0.6 to 1.1 eV too narrow, and can close."], "caution": "Some of these results are doubtful; see the notes after them.", "values": {"host_band_gap_eV": 1.58, "stable_charges": [0], "transition_levels": []}, "structure": {"cell": {"a": 8.017, "b": 10.604, "c": 6.829}, "sites": [["Cu", "4c", 0.209, 0.25, 0.0532], ["Cu", "8d", 0.1034, 0.0508, 0.2269], ["Sb", "4c", 0.2472, 0.25, 0.6165], ["Se", "4c", 0.0089, 0.25, 0.3555], ["Se", "8d", 0.1576, 0.0598, 0.8449]], "relaxed_in": "r²SCAN", "starting_structure": "a measured one from the Crystallography Open Database"}, "ground_state": {"method": "r²SCAN", "program": "our DFT code", "energy_above_hull_meV_per_atom": 31, "magnetic_order": "none"}, "notes_on_the_results": {"notes": ["Charges from +4 to −2 were calculated, in a supercell of 56 atoms whose images lie 10.5 Å apart. There, at one mean-value k-point, away from Γ, VASP relaxed 40 defect structures with PBEsol, and then, with r²SCAN, the best at each charge that the defect held. A relaxation stops, often at its first step in the second functional, once it is predicted to gain under 4 meV more in the first or 8 meV in the second, and that gain is counted. One that runs out of steps may have up to 50 meV left. The size correction (after Kumagai and Oba) uses a static permittivity of 12.2 to 18.9 by axis. Of two sites it is on the one that is lowest at a charge of +2, by 0.02 eV in PBEsol. Its other charges were started only there, and on another site its levels may differ.", "VASP then ran DD-RSH-CAM on five of the defect's structures and on the perfect cell, with the atoms held. Those are the states that were stable in r²SCAN or might become so, with any other spin that lay lowest in PBEsol but that neither of the two could hold, and the hybrid hasn't tested any other charge. The valence-band top is the perfect cell's highest level, moved by r²SCAN's step from its k-point to the true top, and the gap of 1.6 eV is DD-RSH-CAM's by our DFT code. These values leave out spin–orbit coupling, which narrows the ground state's gap by 0.03 eV. DD-RSH-CAM's share of exact exchange falls from 100% at short range to 8% at long range, which is the inverse of the crystal's electronic permittivity, and is half way between at 0.4 Å. In our tests DD-RSH-CAM gives Cu₂O its measured gap, but makes those of CuCl, CuBr and CuI 0.5 to 0.8 eV too wide.", "The defect is neutral at every Fermi level, with no level found in the gap. No positive state was found to be stable in the gap. No negative state was found to be stable in the gap.", "Counting from the valence-band top, the study from r²SCAN's energies, in HSE06's gap of 1.3 eV, has (0/−1) at 1.05 eV; (−1/−2) at 1.23 eV. That puts (0/−1) 0.27 eV and (−1/−2) 0.08 eV below HSE06's conduction-band bottom.", "At a charge of 0, with two unpaired electrons and 86% of the atoms' spin on one Co, it has 3 Se at 2.41 to 2.63 Å, 2 Sb at 2.57 to 2.69 Å and 2 Cu at 2.62 to 2.67 Å, where Cu had 4 Se at 2.48 to 2.61 Å, 2 Cu at 2.57 Å and 1 Sb at 3.00 Å (of which 1 Se is now 3.58 Å away), and lies 1.2 Å off the site.", "In DD-RSH-CAM some of the charge is in a band at a charge of +4, +2 and −1, so those are left out.", "At a charge of 0, DD-RSH-CAM leaves a force of 1.0 eV/Å, net of any in the perfect cell, on an atom, so that state might gain up to some tenths of an eV by relaxing.", "These further numbers aren't settled. A state at a charge of +2 isn't counted, since some of the charge is in a band. If it is counted, then by DD-RSH-CAM's own states, at +4, +2, 0, −1 and −2, (+2/0) lies 0.09 eV above the valence-band top. The energy of so spread a hole depends on the cell. At its one k-point, the perfect crystal's highest filled level lies 0.33 eV below the valence-band top, and the hole gains up to 0.15 eV by exchange with itself."]}, "run_times": {"this_property": ["Our DFT code, r²SCAN DFPT permittivity and Born charges with their ground state (28 atoms, 54 k-points, further k-points of its own for the field's response): 4.5 min on 16 vCPUs (AMD EPYC).", "Our DFT code, RPA@r²SCAN dielectric matrix at one q-point with its ground state (28 atoms, 2 k-points, 2,422 empty bands, 100 eV screening cutoff): 1.7 min on 16 vCPUs (AMD EPYC).", "Our DFT code, DD-RSH-CAM single point (28 atoms, 36 k-points): 19 min on 32 vCPUs (Intel Xeon).", "Our DFT code, DD-RSH-CAM's screened stand-in single point with band energies (28 atoms, 36 k-points, bands at 4 k-points): 12 min on 32 vCPUs (AMD EPYC).", "Our DFT code, HSE06 single point with band energies (28 atoms, 36 k-points, bands at 4 k-points): 9.9 min on 32 vCPUs (AMD EPYC).", "Our DFT code, r²SCAN single point with band energies (28 atoms, 54 k-points, bands at 4 k-points): 16 s on 16 vCPUs (AMD EPYC).", "Our DFT code, r²SCAN DFPT Γ-point phonons, permittivity and Born charges with their ground state (28 atoms, 54 k-points, further k-points of its own for the field's response): 7.7 min on 16 vCPUs (AMD EPYC).", "pydefect, finite-size charge corrections, 44 runs: 2 to 4 s each on 4 vCPUs (Intel Xeon), summing to 1.8 min.", "Its runs, timed or not, include those on the perfect crystal, and the semilocal search for the defect's structures."]}}